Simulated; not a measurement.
{"formula": "BaPd6As2", "space_group": "P4/mmm", "property": "electric field gradients and quadrupole couplings", "method": {"name": "r²SCAN", "program": "dft", "known_error": "In our tests on 74 crystals, 83 quadrupole couplings of various elements lay typically 10% from the measured ones, and within 25% four times in five, though small ones can be far off."}, "notes": ["The gradients are for atoms at rest. Vzz is the tensor's principal value of largest size. A coupling is the size of eQVzz/h, for the isotope's tabulated quadrupole moment Q (Stone, IAEA, INDC(NDS)-0833, 2021). A site's number counts its element's sites in the structure's order."], "caution": "Some of these results are doubtful; see the notes after them.", "values": {"sites": {"Ba": {"Vzz_1e21_V_per_m2": -8.75, "asymmetry": 0.0, "isotope": "137Ba", "quadrupole_coupling_size_MHz": 49.9, "highest_NQR_line_MHz": 25.0}, "Pd1": {"Vzz_1e21_V_per_m2": null}, "Pd2": {"Vzz_1e21_V_per_m2": null}, "Pd3": {"Vzz_1e21_V_per_m2": null}, "As": {"Vzz_1e21_V_per_m2": 1.34, "asymmetry": 0.0, "Vzz_axis": "along c", "isotope": "75As", "quadrupole_coupling_size_MHz": 10.1, "highest_NQR_line_MHz": 5.05}}}, "structure": {"cell": {"a": 4.202, "c": 9.711}, "sites": [["Ba", "1a", 0, 0, 0], ["Pd", "1b", 0, 0, 0.5], ["Pd", "1d", 0.5, 0.5, 0.5], ["Pd", "4i", 0, 0.5, 0.3134], ["As", "2h", 0.5, 0.5, 0.1865]], "relaxed_in": "r²SCAN", "starting_structure": "a calculated one from the Alexandria database"}, "ground_state": {"method": "r²SCAN", "program": "dft", "energy_above_hull_meV_per_atom": 76, "magnetic_order": "none"}, "notes_on_the_results": {"notes": ["In 10²¹ V/m², Vzz comes out as −2.13 (asymmetry 0.00) at Pd1, +2.66 (asymmetry 0.00) at Pd2 and −4.05 (asymmetry 0.95) at Pd3. That isn't given as a value, since it's what is left of large parts that cancel, on which our codes have disagreed.", "By Löwdin's projections, As's p orbital along the axis of Vzz holds 1.19 electrons, and the two across it 1.20 each on average. These counts move charge from anions to cations, so they compare only between sites with like neighbours, and to about 0.03 electron. In our tests an imbalance of under 0.2 electron followed the gradient poorly.", "At Ba, a coarser mesh of k-points may change the gradient by up to a quarter, or by 0.04 × 10²¹ V/m² where it is small.", "Where the asymmetry is near 1, Vzz's sign and axis say little."]}, "run_times": {"this_property": ["r²SCAN single point with electric field gradients (9 atoms, 2,352 k-points): 23 s on 16 vCPUs (AMD EPYC).", "r²SCAN single point with electric field gradients (9 atoms, 1,152 k-points): 31 s on 4 vCPUs (AMD EPYC).", "r²SCAN single point (9 atoms, 576 k-points): 33 s on 4 vCPUs (AMD EPYC).", "Together these used 10 vCPU-minutes."]}}